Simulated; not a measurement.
{"formula": "Sr2GaSnS5", "space_group": "Cmc2_1", "property": "electric field gradients and quadrupole couplings", "method": {"name": "r²SCAN", "program": "dft", "known_error": "In our tests on 74 crystals, 83 quadrupole couplings of various elements lay typically 10% from the measured ones, and within 25% four times in five, though small ones can be far off."}, "notes": ["The gradients are for atoms at rest. Vzz is the tensor's principal value of largest size. A coupling is the size of eQVzz/h, for the isotope's tabulated quadrupole moment Q (Stone, IAEA, INDC(NDS)-0833, 2021). A site's number counts its element's sites in the structure's order.", "Spin–orbit coupling is left out, which can move the gradients at and beside Sn. In our tests it moved some heavy elements' by next to nothing, and Bi's in Bi₂Se₃ by over half."], "values": {"sites": {"Sr1": {"Vzz_1e21_V_per_m2": -3.86, "asymmetry": 0.22, "isotope": "87Sr", "quadrupole_coupling_size_MHz": 28.5, "highest_NQR_line_MHz": 4.73}, "Sr2": {"Vzz_1e21_V_per_m2": -3.14, "asymmetry": 0.56, "isotope": "87Sr", "quadrupole_coupling_size_MHz": 23.2, "highest_NQR_line_MHz": 3.76}, "Ga": {"Vzz_1e21_V_per_m2": -4.14, "asymmetry": 0.52, "Vzz_axis": "towards a neighbouring S", "isotope": "69Ga", "quadrupole_coupling_size_MHz": 17.1, "highest_NQR_line_MHz": 8.95}, "Sn": {"Vzz_1e21_V_per_m2": -5.16, "asymmetry": 0.39}, "S1": {"Vzz_1e21_V_per_m2": 10.0, "asymmetry": 0.38, "isotope": "33S", "quadrupole_coupling_size_MHz": 16.8, "highest_NQR_line_MHz": 8.62}, "S2": {"Vzz_1e21_V_per_m2": -8.72, "asymmetry": 0.36, "isotope": "33S", "quadrupole_coupling_size_MHz": 14.6, "highest_NQR_line_MHz": 7.48}, "S3": {"Vzz_1e21_V_per_m2": 1.85, "asymmetry": 0.54, "isotope": "33S", "quadrupole_coupling_size_MHz": 3.11, "highest_NQR_line_MHz": 1.63}, "S4": {"Vzz_1e21_V_per_m2": 9.78, "asymmetry": 0.29, "isotope": "33S", "quadrupole_coupling_size_MHz": 16.4, "highest_NQR_line_MHz": 8.32}, "S5": {"Vzz_1e21_V_per_m2": 9.46, "asymmetry": 0.17, "isotope": "33S", "quadrupole_coupling_size_MHz": 15.9, "highest_NQR_line_MHz": 7.97}}}, "structure": {"cell": {"a": 3.917, "b": 17.713, "c": 12.367}, "sites": [["Sr", "4a", 0, 0.1116, 0], ["Sr", "4a", 0, 0.1269, 0.3598], ["Ga", "4a", 0, 0.4439, 0.248], ["Sn", "4a", 0, 0.2114, 0.6501], ["S", "4a", 0, 0.0391, 0.6467], ["S", "4a", 0, 0.2851, 0.004], ["S", "4a", 0, 0.319, 0.3046], ["S", "4a", 0, 0.3528, 0.6767], ["S", "4a", 0, 0.4965, 0.907]], "relaxed_in": "r²SCAN", "starting_structure": "a calculated one from the Alexandria database"}, "ground_state": {"method": "r²SCAN", "program": "dft", "energy_above_hull_meV_per_atom": 66, "magnetic_order": "none"}, "notes_on_the_results": {"notes": ["By Löwdin's projections, Ga's p orbital along the axis of Vzz holds 0.58 electrons, and the two across it 0.56 each on average. These counts move charge from anions to cations, so they compare only between sites with like neighbours, and to about 0.03 electron. In our tests an imbalance of under 0.2 electron followed the gradient poorly.", "At Sr1, Sr2, Sn, S1, S2, S3, S4 and S5, a coarser mesh of k-points may change the gradient by up to a quarter, or by 0.04 × 10²¹ V/m² where it is small."]}, "run_times": {"this_property": ["r²SCAN single point with electric field gradients, 2 runs (18 atoms): 25 s (240 k-points) and 53 s (540 k-points) on 16 vCPUs (AMD EPYC).", "r²SCAN single point (18 atoms, 240 k-points): 44 s on 16 vCPUs (AMD EPYC).", "Together these used 33 vCPU-minutes."]}}